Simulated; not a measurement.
{"formula": "Sc2CuAuC", "space_group": "P4/mmm", "property": "orbital make-up of the electronic states", "method": {"name": "r²SCAN, with Löwdin's projections of the states", "program": "our DFT code", "known_error": "In our tests on 61 crystals, our DFT code and VASP agreed within 0.05 eV on a centre and 1 point on a share nine times in ten, but another choice of orbitals often changes a share by 10 to 60% of itself, and typically moves a centre by 0.1 eV, or by 0.3 for an early metal's d and 0.7 for a metal's p."}, "notes": ["Our DFT code projects the states on free atoms' orbitals, made orthogonal by Löwdin's method, and our own script averages over energy, so counts and shares are approximate.", "A shell's centre is the mean energy of the middle 80% of its filled states, over all its element's atoms, and its marks are the means around their 10% and 90% points. Its count includes its share of the bonds, so a formally empty shell has one too.", "Energies are from the Fermi level, and states are counted down to −12 eV, or −17 for Sc 3d and C 2p. A shell may have gaps between its marks, so its centre is a mean and needn't be a level. Weight in a distant band can pull a mark far out, and the centre too.", "Densities of states are of both spins, and are converged to about 5%, except beside narrow peaks and in dips. Those at the Fermi level are averaged over about 0.1 eV, so beside a steep edge they take in its tail.", "The rest of the states lies in shells that aren't named, such as most elements' outer s, or in no orbital, as between the atoms. Most metals' empty p shells aren't projected on, so their neighbours' counts and shares take in part of that weight.", "The d shell of Sc is wide enough to take in part of the neighbours' states, so its weight in the filled states and at the Fermi level can be too high.", "These states are calculated without spin–orbit coupling, which would split Au 5d."], "structure": {"cell": {"a": 4.531, "c": 3.819}, "sites": [["Sc", "2e", 0, 0.5, 0.5], ["Cu", "1a", 0, 0, 0], ["Au", "1c", 0.5, 0.5, 0], ["C", "1b", 0, 0, 0.5]], "relaxed_in": "r²SCAN", "starting_structure": "a calculated one from the Alexandria database"}, "values": {"filled_shells": {"Sc 3d": {"electrons_per_atom": 1.8, "centre_eV": -2.53, "lower_mark_eV": -6.6, "upper_mark_eV": -0.3}, "Cu 3d": {"electrons_per_atom": 9.6, "centre_eV": -3.54, "lower_mark_eV": -4.9, "upper_mark_eV": -2.1}, "Au 5d": {"electrons_per_atom": 9.6, "centre_eV": -5.08, "lower_mark_eV": -5.5, "upper_mark_eV": -4.2}, "C 2p": {"electrons_per_atom": 3.7, "centre_eV": -3.18, "lower_mark_eV": -5.8, "upper_mark_eV": -1.0}}, "states_at_the_fermi_level_per_eV_per_atom": 0.51, "mean_states_per_eV_per_atom_in_ranges_from_the_fermi_level": {"−1.5 to 0 eV": 0.47, "−0.3 to 0 eV": 0.5, "0 to 0.3 eV": 0.55, "0 to 1.5 eV": 0.56}, "shares_at_the_fermi_level_percent": {"Sc 3d": 54, "C 2p": 10, "Cu 3d": 8, "Au 5d": 2, "the rest": 27}, "states_at_the_fermi_level_per_eV_per_atom_of_its_element": {"Sc 3d": 0.7, "Cu 3d": 0.2, "Au 5d": 0.045, "C 2p": 0.26}}, "ground_state": {"method": "r²SCAN", "program": "our DFT code", "energy_above_hull_meV_per_atom": 82, "magnetic_order": "none"}, "notes_on_the_results": {"notes": ["Within 1.5 eV of the Fermi level the density of states, per eV and atom and averaged over about 0.1 eV, is highest (0.70) at +0.65 eV. Within 1.5 eV of the Fermi level it is lowest (0.33) at −1.15 eV."]}, "run_times": {"this_property": ["Our DFT code, r²SCAN single point with density of states (5 atoms, 576 k-points, 3,825-point k-mesh for the density of states): 37 s on 4 vCPUs (Intel Xeon)."]}}